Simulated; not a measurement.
{"property": "core-level binding energies and their shifts (XPS)", "surface": "bare AlN(10-10)", "species": "What this step leaves on the surface.", "step": "Dissociative adsorption, on bare AlN(10-10): Si₂Cl₆ dissociates at its bond to SiCl₃", "equation": "Si₂Cl₆ → SiCl₃* + SiCl₃*", "notation": "A star marks what is bound to the surface. SiCl₃ is trichlorosilyl.", "molecules": ["Si₂Cl₆, hexachlorodisilane (HCDS)"], "structure_from": "r²SCAN+rVV10 in our DFT code relaxed it, after a search with a learned potential. In that functional the step's energy is -3.31 eV, where a negative one is downhill. That doesn't show that the step occurs, and the product may have lower forms.", "series": ["Core levels after a step on several surfaces: Si₂Cl₆ dissociates at its bond to SiCl₃, changing the surface"], "slab": "The slab was cut from the bulk crystal, with 4 bilayers and a bare, relaxed back. The lowest 2 are held. Here its cell has 48 Al, 48 N, 2 Si and 6 Cl in all, on 0.93 nm², which makes 1.08 of the added species per nm².", "definition": "A binding energy is the energy that takes one electron out of that atom's core shell, with the other electrons relaxed and the nuclei held, as in the main line of an X-ray photoelectron spectrum (XPS). It counts from the clean face's vacuum level, with the substrate's own lines held where they are on the clean face, as spectra are aligned in practice. A measured spectrum counts from the sample's Fermi level, and so lies several eV lower, so it's the distances between the lines here, the substrate's included, that compare with one. A shift is this line less the other, so that a positive one is a higher binding energy. Its initial-state part is the change in the depth of the shell's Kohn–Sham level without a hole, and its final-state part is the rest, which is negative where the hole is better screened. Satellites, multiplets and vibrations are left out.", "method": "Plane-wave PAW DFT in VASP 6.6.1, in r²SCAN, HSE06 and PBEsol, all on that one structure, with a cutoff of 450 eV, real-space projectors, Gaussian smearing of 0.05 eV, the Γ point, and the Coulomb kernel cut off across the vacuum. The PAW files are Al_GW, N_GW, Si_GW and Cl_GW. Each energy is the difference of two self-consistent total energies, with and without the hole (ΔSCF). The hole is spherical and has no spin, and the rest of the core is frozen. The runs have no spin. The electron leaves the slab. Our own classical correction turns the thin slab, with a hole in every cell, into a thick solid with one hole. It treats the hole as a charge in a layered dielectric (after Komsa and Pasquarello, Phys. Rev. Lett. 110, 095505, 2013), whose permittivity is the slab's own answer to a field in r²SCAN. With a hole the bands' fillings are held, with few or no empty bands, so VASP's warnings of too few bands and of their order are expected. The energy is minimised until a step gains under 3 meV, or for at most 16 steps (twice, if those still gain over 30), in PBEsol from the ground state's orbitals, and then in each other functional from the last one's. That aims at the state which grows out of the ground state, though where the hole pulls an empty level down, electrons can drift into it. Charges are Bader's, from critic2, and count the hole's own. They're only a rough guide to a shift, since a hole makes its atom's basin swell, and the border between two atoms of one element moves easily. So a species' gain of Bader electrons overstates what the hole draws from the slab, most of all where its atom is bonded to the surface. A bond here is a distance within about 0.4 Å of the sum of two covalent radii.", "scale": "The calculation gives only differences, so each functional is made to match one measured line of each element, which no shift depends on: Si 2p3/2 at 107.1 eV in SiH4 gas (our estimate from the 107.3 eV that Ozaki et al., 2016 give for Si 2p, which we take for the doublet's centre); Cl 2p3/2 at 207.39 eV in HCl gas (as given by Beach, 1985); Al 2p3/2 at 72.7 eV from the Fermi level in aluminium (as given by Preobrajenski et al., 2021), with HSE06 made to match r²SCAN on AlCl3 gas instead; N 1s at 405.52 eV in NH3 gas (as given by Jana and Herbert, 2023). ", "known_errors": "Our lab check was on OH, water and small molecules on oxides, half of them on TiO₂. r²SCAN missed 14 measured shifts between two lines of one element in one sample by 0.30 eV on average, or 11% of their mean size (HSE06 by 0.31 eV and PBEsol by 0.29 eV), and by 1.1 at most, and had the right sign in 14 of the 14 of 0.2 eV or more. It missed 4 distances between lines of unlike elements by 0.34 eV on average, or 0.16% (HSE06 by 0.26 eV and PBEsol by 0.53 eV), and by 0.5 at most. That met our own marks. It had no case like this one, with such a species on this sort of substrate, so these values' errors may be larger. The scale of Al is set in a metallic crystal, and carries over to other materials less well. On such scales r²SCAN's binding energies of gases were off from measurements by -0.1 to +0.1 eV for Sn, -1.2 to -0.3 eV for Ti, -1.1 to -0.3 eV for Cr, +0.3 to +0.4 eV for Fe and +0.2 to +0.9 eV for Co (at most 0.3%), and no other element was tested. A distance between such a line and another element's has that error too, and shifts between like compounds should be surer. On the molecules by which we chose the PAW files, r²SCAN's shifts differed on average from those of all-electron PySCF, whose whole core relaxes, by 0.18 eV for Si (7%; 6 molecules; 0.11 eV in the final-state part alone), 0.09 eV for Cl (3%; 7 molecules; 0.03 eV in the final-state part alone), 0.15 eV for Al (6%; 6 molecules; 0.09 eV in the final-state part alone) and 0.04 eV for N (1%; 8 molecules; 0.02 eV in the final-state part alone). In tests on a few insulators and semiconductors, a line moved by 0.03 eV on average and 0.16 at most with the holes twice as far apart, at the same coverage (21 holes, in PBEsol); by 0.03 eV on average and 0.10 at most with a thicker slab (9 holes, in PBEsol); by 0.01 eV on average and 0.08 at most with a finer k-mesh (15 holes, in PBEsol); by 0.03 eV on average and 0.13 at most with a cutoff of 600 eV and exact projectors (9 holes, in r²SCAN). Between our thin slabs of one compound, the distance of the substrate's own lines from each other varies by up to about 0.4 eV (0.7 in SrTiO₃). No shift of a surface species from a free molecule was checked against measurements, and such a one also has the error of the face's vacuum level. The lines are for this coverage, and include the field of the species in the other cells. In three PBEsol tests outside metals, a quarter of the coverage moved a line by 0.14 to 0.37 eV, or 14 to 27% of the species' change to the vacuum level. A line also depends on its structure: bonds 0.02 Å shorter moved one molecule's Hf 4f by 0.22 eV.", "substrate": {"about": "Its own lines are of a hole on one atom near the clean slab's middle, which is only 4 Å under its outermost atoms, moved by their initial-state shifts to the mean of that element's atoms there.", "binding_energy_eV": {"Al 2p3/2": {"r²SCAN": 77.53, "HSE06": 77.4, "PBEsol": 77.48}, "N 1s": {"r²SCAN": 401.11, "HSE06": 401.12, "PBEsol": 401.35}}, "electronic_permittivity_in_the_slab's_middle_in_r²SCAN": 4.4, "change_of_the_vacuum_level_from_the_clean_face's_in_r²SCAN_eV": 0.42}, "lines": [{"line": "Si 2p3/2", "atom": "Si1", "which_is": "Si in Cl3Si, bonded to 3 Cl, and to N of the surface", "atoms_like_it_with_itself": 1, "bond_lengths_ang": {"Cl": [2.02, 2.03, 2.14], "surface N": [1.69]}, "height_over_the_clean_face's_outermost_heavy_atom_ang": 1.8, "binding_energy_eV": {"r²SCAN": 108.35, "HSE06": 108.41, "PBEsol": 108.14}, "shifts": [{"from": "free Si2Cl6's Si bonded to 3 Cl and Si", "eV": {"r²SCAN": -0.83, "HSE06": -0.88, "PBEsol": -0.91}, "initial-state_part_in_r²SCAN_eV": 0.19, "final-state_part_in_r²SCAN_eV": -1.02}], "in_r²SCAN": {"bader_charge_without_and_with_the_hole_e": [2.91, 2.42], "species'_gain_of_bader_electrons_with_the_hole": 0.44, "correction_for_the_hole's_images_already_included_eV": 3.73}}, {"line": "Cl 2p3/2", "atom": "Cl2", "which_is": "Cl in Cl3Si, bonded to Si, and to Al of the surface", "atoms_like_it_with_itself": 1, "bond_lengths_ang": {"Si": [2.24], "surface Al": [2.34]}, "height_over_the_clean_face's_outermost_heavy_atom_ang": 2.2, "binding_energy_eV": {"r²SCAN": 204.8, "HSE06": 204.73, "PBEsol": 204.76}, "shifts": [{"from": "free Si2Cl6's Cl bonded to Si", "eV": {"r²SCAN": -1.66, "HSE06": -1.73, "PBEsol": -1.66}, "initial-state_part_in_r²SCAN_eV": -0.16, "final-state_part_in_r²SCAN_eV": -1.5}], "in_r²SCAN": {"bader_charge_without_and_with_the_hole_e": [-0.79, -0.07], "species'_gain_of_bader_electrons_with_the_hole": 0.18, "correction_for_the_hole's_images_already_included_eV": 3.76}}, {"line": "Cl 2p3/2", "atom": "Cl3", "which_is": "Cl in Cl3Si, bonded to Si, and to Al of the surface", "atoms_like_it_with_itself": 1, "bond_lengths_ang": {"Si": [2.14], "surface Al": [2.42]}, "height_over_the_clean_face's_outermost_heavy_atom_ang": 2.1, "binding_energy_eV": {"r²SCAN": 205.78, "HSE06": 205.74, "PBEsol": 205.71}, "shifts": [{"from": "free Si2Cl6's Cl bonded to Si", "eV": {"r²SCAN": -0.68, "HSE06": -0.72, "PBEsol": -0.71}, "initial-state_part_in_r²SCAN_eV": 0.68, "final-state_part_in_r²SCAN_eV": -1.36}], "in_r²SCAN": {"bader_charge_without_and_with_the_hole_e": [-0.8, -0.08], "species'_gain_of_bader_electrons_with_the_hole": 0.18, "correction_for_the_hole's_images_already_included_eV": 3.71}}, {"line": "Si 2p3/2", "atom": "Si4", "which_is": "Si in Cl3Si, bonded to 3 Cl, and to Al of the surface", "atoms_like_it_with_itself": 1, "bond_lengths_ang": {"Cl": [2.07, 2.07, 2.24], "surface Al": [2.69]}, "height_over_the_clean_face's_outermost_heavy_atom_ang": 2.5, "binding_energy_eV": {"r²SCAN": 107.21, "HSE06": 107.32, "PBEsol": 107.14}, "shifts": [{"from": "free Si2Cl6's Si bonded to 3 Cl and Si", "eV": {"r²SCAN": -1.97, "HSE06": -1.97, "PBEsol": -1.91}, "initial-state_part_in_r²SCAN_eV": -0.73, "final-state_part_in_r²SCAN_eV": -1.24}], "in_r²SCAN": {"bader_charge_without_and_with_the_hole_e": [1.49, 1.21], "species'_gain_of_bader_electrons_with_the_hole": 0.25, "correction_for_the_hole's_images_already_included_eV": 3.82}}, {"line": "Cl 2p3/2", "atom": "Cl5", "which_is": "Cl in Cl3Si, bonded to Si", "atoms_like_it_with_itself": 2, "bond_lengths_ang": {"Si": [2.07]}, "height_over_the_clean_face's_outermost_heavy_atom_ang": 4.4, "binding_energy_eV": {"r²SCAN": 204.27, "HSE06": 204.23, "PBEsol": 204.27}, "shifts": [{"from": "free Si2Cl6's Cl bonded to Si", "eV": {"r²SCAN": -2.19, "HSE06": -2.24, "PBEsol": -2.15}, "initial-state_part_in_r²SCAN_eV": -0.96, "final-state_part_in_r²SCAN_eV": -1.23}], "in_r²SCAN": {"bader_charge_without_and_with_the_hole_e": [-0.74, 0.01], "species'_gain_of_bader_electrons_with_the_hole": 0.21, "correction_for_the_hole's_images_already_included_eV": 4.04}}, {"line": "Cl 2p3/2", "atom": "Cl6", "which_is": "Cl in Cl3Si, bonded to Si", "atoms_like_it_with_itself": 2, "bond_lengths_ang": {"Si": [2.02]}, "height_over_the_clean_face's_outermost_heavy_atom_ang": 2.9, "binding_energy_eV": {"r²SCAN": 205.14, "HSE06": 205.1, "PBEsol": 205.1}, "shifts": [{"from": "free Si2Cl6's Cl bonded to Si", "eV": {"r²SCAN": -1.32, "HSE06": -1.37, "PBEsol": -1.32}, "initial-state_part_in_r²SCAN_eV": -0.21, "final-state_part_in_r²SCAN_eV": -1.11}], "in_r²SCAN": {"bader_charge_without_and_with_the_hole_e": [-0.73, 0.01], "species'_gain_of_bader_electrons_with_the_hole": 0.18, "range_of_the_like_atoms'_initial-state_shifts_from_this_one_eV": [0.0, 0.11], "correction_for_the_hole's_images_already_included_eV": 3.82}}, {"line": "Al 2p3/2", "atom": "Al7", "which_is": "surface Al bonded to 3 N, and to Si of the species", "atoms_like_it_with_itself": 1, "bond_lengths_ang": {"N": [1.84, 1.87, 2.03], "species Si": [2.69]}, "height_over_the_clean_face's_outermost_heavy_atom_ang": 0.1, "binding_energy_eV": {"r²SCAN": 78.79, "HSE06": 78.74, "PBEsol": 78.69}, "shifts": [{"from": "the substrate's own line", "eV": {"r²SCAN": 1.26, "HSE06": 1.34, "PBEsol": 1.2}, "initial-state_part_in_r²SCAN_eV": 1.46, "final-state_part_in_r²SCAN_eV": -0.2}], "in_r²SCAN": {"bader_charge_without_and_with_the_hole_e": [2.32, 2.11], "correction_for_the_hole's_images_already_included_eV": 3.59}}, {"line": "N 1s", "atom": "N8", "which_is": "surface N bonded to 3 Al, and to Si of the species", "atoms_like_it_with_itself": 1, "bond_lengths_ang": {"Al": [2.0, 2.0, 2.03], "species Si": [1.69]}, "height_over_the_clean_face's_outermost_heavy_atom_ang": 0.2, "binding_energy_eV": {"r²SCAN": 402.68, "HSE06": 402.7, "PBEsol": 402.8}, "shifts": [{"from": "the substrate's own line", "eV": {"r²SCAN": 1.57, "HSE06": 1.58, "PBEsol": 1.45}, "initial-state_part_in_r²SCAN_eV": 1.54, "final-state_part_in_r²SCAN_eV": 0.03}], "in_r²SCAN": {"bader_charge_without_and_with_the_hole_e": [-2.35, -1.76], "correction_for_the_hole's_images_already_included_eV": 3.59}}, {"line": "Al 2p3/2", "atom": "Al9", "which_is": "surface Al bonded to 3 N, and to Cl of the species", "atoms_like_it_with_itself": 2, "bond_lengths_ang": {"N": [1.79, 1.87, 1.87], "species Cl": [2.34]}, "height_over_the_clean_face's_outermost_heavy_atom_ang": 0.0, "binding_energy_eV": {"r²SCAN": 78.0, "HSE06": 77.9, "PBEsol": 77.91}, "shifts": [{"from": "the substrate's own line", "eV": {"r²SCAN": 0.47, "HSE06": 0.5, "PBEsol": 0.43}, "initial-state_part_in_r²SCAN_eV": 0.38, "final-state_part_in_r²SCAN_eV": 0.09}], "in_r²SCAN": {"bader_charge_without_and_with_the_hole_e": [2.39, 2.64], "range_of_the_like_atoms'_initial-state_shifts_from_this_one_eV": [0.0, 0.28], "correction_for_the_hole's_images_already_included_eV": 3.52}}], "agreement_of_the_functionals": {"shifts_whose_sign_they_agree_on": 9, "shifts_whose_sign_they_disagree_on": 0, "their_mean_span": "0.08 eV, or 6% of the shifts' mean size"}, "clean_face's_top_atoms'_binding_energies_in_r²SCAN_eV": ["N bonded to 3 Al, 0.0 Å deep: 400.17", "Al bonded to 3 N, 0.2 Å deep: 78.31", "Al bonded to 4 N, 0.8 Å deep: 77.14", "N bonded to 4 Al, 0.8 Å deep: 401.69"], "structure": {"about": "In Å, with z along the outward normal. The atoms with lines are numbered, and the rest of the species and the slab's nearest atoms follow.", "cell_ang": [[10.556, 0.0, 0.0], [-4.685, 8.773, 0.0], [0.0, 0.0, 24.0]], "atoms": ["Si1 0.00 0.00 0.00", "Cl2 -0.38 7.74 0.36", "Cl3 -1.48 1.52 0.22", "Si4 -2.04 6.25 0.63", "Cl5 -2.62 6.72 2.57", "Cl6 1.48 0.89 1.05", "Al7 -3.32 6.66 -1.70", "N8 0.34 -0.36 -1.62", "Al9 -0.75 8.36 -1.87", "Cl -0.88 4.60 1.06", "Cl -0.84 -1.52 1.06", "N -1.61 9.93 -1.86", "N -1.79 7.03 -2.67", "N 0.93 8.46 -2.67", "N -4.53 5.57 -2.62", "Al -1.35 -0.54 -2.66", "Al 1.48 0.95 -2.62", "Al -1.23 2.56 -1.95", "N -2.04 4.14 -1.91", "Al -0.51 11.16 -2.60", "Al -0.89 5.34 -2.66", "Al -3.67 3.86 -2.64", "Al 0.63 9.00 -4.49", "Al -2.10 7.54 -4.47", "N 3.70 9.93 -2.72", "N -2.40 -1.76 -1.85", "Al 1.82 6.79 -2.61", "Al 1.98 9.83 -2.06", "N 0.50 2.57 -2.63", "Al -0.12 -2.69 -4.47", "Al -1.58 -3.32 -2.02", "N -1.01 -1.02 -4.46", "N -3.02 9.20 -4.44", "N 0.75 5.50 -1.90", "N -0.25 10.67 -4.48"]}, "run_times": ["the ground state of a slab in VASP, in PBEsol and then r²SCAN and then HSE06, with its answer to a field (104 atoms): 558 s on 16 vCPUs (AMD EPYC).", "a core hole of a slab in VASP, in PBEsol and then r²SCAN and then HSE06, 9 runs (104 atoms): 316 to 632 s each on 16 vCPUs (AMD EPYC, Intel Xeon)."]}